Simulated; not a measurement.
{"formula": "ScCoRuSi2", "space_group": "I-4m2", "property": "Bader charges", "method": {"name": "r²SCAN, with Bader's analysis of the density", "program": "our DFT code", "known_error": "In our tests on over 100 crystals, our DFT code's and VASP's mean charges of an element differed by 0.01 e in the median, and by about 0.3 e at most, in perchlorates, where our DFT code's match a calculation with all the electrons."}, "notes": ["A Bader charge is not an oxidation state: in a salt it's usually smaller, and in an alloy it also counts how the atoms share the space.", "Our own script averages the atoms' charges, and gives any maximum of the density on a bond between two like atoms of a non-metal or metalloid to those atoms.", "Electrons between the atoms, as in an electride, count as an atom's unless the density has a maximum there.", "The remaining notes are on the crystal's structure and ground state.", "r²SCAN puts the magnetic metals Cr, Fe and Co too low in energy beside many of their compounds, so one that has been made can seem unstable, most of all where that element is among its competing phases."], "structure": {"cell": {"a": 3.923, "c": 9.492}, "sites": [["Sc", "2a", 0, 0, 0], ["Co", "2c", 0, 0.5, 0.25], ["Ru", "2d", 0, 0.5, 0.75], ["Si", "4e", 0, 0, 0.3745]], "relaxed_in": "r²SCAN", "starting_structure": "a calculated one from the Alexandria database"}, "values": {"mean_charges_e": {"Sc": 1.67, "Co": -0.51, "Ru": -1.59, "Si": 0.22}, "mean_basin_volumes_Å3": {"Sc": 11.2, "Co": 13.8, "Ru": 20.2, "Si": 13.9}}, "ground_state": {"method": "r²SCAN", "program": "our DFT code", "energy_above_hull_meV_per_atom": 26, "magnetic_order": "none"}, "run_times": {"this_property": ["Our DFT code, r²SCAN single point with Bader charges (5 atoms, 1,200 k-points): 27 s on 4 vCPUs (AMD EPYC)."]}}